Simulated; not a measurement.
{"formula": "SrCaOTe", "space_group": "P4/nmm", "property": "band gap under pressure", "method": {"name": "r²SCAN, from cells of slightly less and more volume with the shape and atoms relaxed, at 0 K", "program": "dft", "known_error": "In our tests of r²SCAN on nine mostly stiff crystals without moments, the gap's dE/d ln V was on average 1.0 eV from the measured one and its dE/dP 7 meV per GPa, though a soft crystal's error per GPa can be many times that."}, "notes": ["The slopes leave out spin–orbit coupling, which can change them.", "The remaining notes are on the crystal's structure and ground state.", "The gap in r²SCAN is typically 20 to 30% too narrow, by our tests.", "With spin–orbit coupling a gap in r²SCAN is usually too narrow, so it needn't be nearer the real one than the gap without."], "structure": {"origin_choice": 2, "cell": {"a": 4.604, "c": 9.447}, "sites": [["Sr", "2c", 0.25, 0.25, 0.3251], ["Ca", "2a", 0.75, 0.25, 0], ["O", "2c", 0.25, 0.25, 0.0693], ["Te", "2c", 0.25, 0.25, 0.693]], "relaxed_in": "r²SCAN", "starting_structure": "a calculated one from the Open Quantum Materials Database"}, "values": {"gap_slope_with_pressure_meV_per_GPa": -61.7, "gap_slope_with_log_volume_eV": 3.07, "least_direct_gap_slope_with_log_volume_eV": 3.07, "hydrostatic_bulk_modulus_GPa": 49.7}, "ground_state": {"method": "r²SCAN", "program": "dft", "energy_above_hull_meV_per_atom": 97, "band_gap_eV": 2.22, "band_gap_with_spin_orbit_eV": 2.05, "magnetic_order": "none"}, "notes_on_the_results": {"notes": ["With 2% less and more volume (steps of 0.02 in ln V), and the shape and atoms relaxed, the pressure changes by +1.04 and −0.94 GPa, which is a bulk modulus of 49.7 GPa. Each 1% of volume changes a by 0.25% and c by 0.49%.", "The r²SCAN gap changes by −64 meV when squeezed and by +59 meV when stretched, so dE/d ln V is 3.07 eV and dE/dP is −61.7 meV per GPa.", "The gap stays direct, so the least direct gap has nearly the same slope.", "The remaining notes are on the crystal's structure and ground state.", "The crystal's relaxation began in space group Pbcm with 16 atoms in the primitive cell, and ended within 0.03 Å of the higher symmetry of space group P4/nmm."]}, "run_times": {"this_property": ["r²SCAN relaxation in a fixed cell, 5 runs (8 atoms, 192 k-points): from 11 s (1 step) to 28 s (4 steps) on 4 vCPUs (Intel Xeon), summing to 95 s.", "r²SCAN single point with band energies, 3 runs (8 atoms, 75 k-points, bands at 30 k-points): 11 to 12 s each on 4 vCPUs (Intel Xeon), summing to 34 s.", "Together these used 8.6 vCPU-minutes."]}}